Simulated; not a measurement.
{"formula": "Sr2Ti6O13", "space_group": "C2/m", "property": "vacancy", "of": {"defect": "O vacancy", "site": ["O", "2a", 0, 0, 0], "charge": 0}, "method": {"name": "r²SCAN+U (U = 1.4 eV on Ti) supercell, relaxed in a fixed cell", "program": "dft"}, "notes": ["Those differ slightly, which adds to the error of any difference between the runs, and can by itself fail a check.", "It is in an antiferromagnetic supercell of 126 atoms that repeats every 12.0 Å.", "With a U, the energy of elemental O has a shift that is fitted to measured formation enthalpies.", "In the compound the chemical potential of O is at most its element's, and wherever it is lower, the vacancy costs less by as much.", "Only the neutral defect was calculated, though in a crystal with a gap a charged one may cost less.", "An element's sites are numbered in the order in which the structure lists them.", "The remaining notes are on the crystal's structure and ground state.", "r²SCAN+U can choose the wrong magnetic order, or give one to a crystal that really has none.", "A U can give moments to a compound with one d electron that really has none, as it does the metal SrVO₃, and VO₂, whose ions really pair."], "structure": {"cell": {"a": 14.824, "b": 3.894, "c": 9.112, "beta": 98.34}, "sites": [["Sr", "4i", 0.4514, 0, 0.2212], ["Ti", "4i", 0.1209, 0, 0.0982], ["Ti", "4i", 0.1644, 0, 0.4436], ["Ti", "4i", 0.2446, 0, 0.7746], ["O", "2a", 0, 0, 0], ["O", "4i", 0.0648, 0, 0.2995], ["O", "4i", 0.1249, 0, 0.6205], ["O", "4i", 0.1656, 0, 0.9152], ["O", "4i", 0.2362, 0, 0.2493], ["O", "4i", 0.3005, 0, 0.5692], ["O", "4i", 0.376, 0, 0.8863]], "relaxed_in": "r²SCAN+U (U = 1.4 eV on Ti)", "starting_structure": "a measured one from the Crystallography Open Database"}, "values": {"formation_energy_with_its_atom_put_in_its_element_eV": 5.73, "element_as": "O₂'s fitted energy", "change_of_net_moment_muB": 0.0}, "ground_state": {"method": "r²SCAN+U", "program": "dft", "energy_above_hull_meV_per_atom": 16, "magnetic_order": "antiferromagnetic"}, "notes_on_the_results": {"notes": ["Of the sites that DFT relaxed, the cheapest is O1.", "Relaxing moves the nearest atoms: 2 Ti by 0.04 Å outwards on average.", "The crystal's gap in r²SCAN+U is 0.80 eV, and the vacancy leaves no level deep in it, and no free electrons or holes. Its filled levels lie in the valence band or near it, so any electrons that it frees lie that low, which doesn't rule out a deep donor.", "Taken as a simple anion's, the vacancy frees two electrons. A U can hold them on single atoms, so relaxations were started with them on chosen atoms, and with none chosen. In the lowest, they go mainly to 2 Ti at 1.9 Å from the empty site. The moment within those atoms' spheres is 0.5 μB, against 0.0 in the crystal. Of the three starts, two ended in that state. The start on 1 Ti at 1.9 Å and 1 Ti at 4.5 Å ended with them on 2 Ti at 1.9 Å, 0.10 eV higher. Other placements may be lower.", "A learned potential (PET-OMat) gave DFT its first guesses, and found no other low minimum by pushing the atoms around this vacancy. Also relaxed: O3, 0.18 eV higher (its largest move is O's 0.23 Å); O5, 0.26 eV higher (its largest move is O's 0.14 Å); O7, 0.33 eV higher (its largest move is O's 0.27 Å); O6, 0.34 eV higher; O2, 0.34 eV higher; O4, 0.55 eV higher."]}, "run_times": {"this_property": ["The learned potential PET-OMat, relaxations of a supercell with a vacancy (125 atoms, 7 defect positions): 1.9 min on 16 vCPUs (AMD EPYC).", "r²SCAN+U relaxation in a fixed cell, 29 runs (8 k-points, spin-polarised): from 3.8 min (125 atoms, 6 steps) to 33 min (125 atoms, 24 steps) on 16 vCPUs (AMD EPYC), summing to 4.6 h.", "r²SCAN+U single point, 4 runs (spin-polarised): from 21 s (42 atoms, 24 k-points) to 10 min (125 atoms, 36 k-points) on 16 vCPUs (AMD EPYC), summing to 21 min.", "r²SCAN+U relaxation in a fixed cell, 3 runs (125 atoms, 8 k-points, spin-polarised): from 99 min (13 steps) to 2.0 h (14 steps) on 16 vCPUs (AMD EPYC), summing to 5.3 h.", "r²SCAN+U relaxation in a fixed cell, with its SCF unconverged (125 atoms, 8 k-points, spin-polarised, 5 steps): 93 min on 16 vCPUs (AMD EPYC).", "Together these used 189 vCPU-hours.", "Its runs, timed or not, include those on the perfect crystal, but not any shared ones behind its element's energy."]}}